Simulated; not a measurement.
{"formula": "CuIn0.25Al0.75Te2", "space_group": "I-42d", "property": "random alloy", "of": {"alloy": "CuIn1-xAlxTe2", "x": 0.75}, "method": {"name": "r²SCAN+rVV10 on a special quasirandom cell of 80 atoms, at 0 K and without the entropy of mixing; the gap is HSE06's without spin–orbit coupling, self-consistent on one k-point, plus what a dense mesh adds in the end members, and with degenerate band edges averaged", "program": "The DFT code, and icet 4.0 for the arrangement", "known_error": "In our tests on 14 alloys of tetrahedral semiconductors, the gap (with spin–orbit coupling, where that was calculated) was on average 0.2 eV narrower than the measured one (mostly at low temperature); outside the nitrides the bowing was on average 0.1 eV off, and usually too small; and six alloys' interaction parameters lay on average 0.03 eV from those fitted to phase diagrams, usually above."}, "notes": ["A point with no name holds a band edge of an end member, and in the alloy may lie on a valley's slope.", "The distances are means over each shared site's 4 nearest atoms.", "The formation energy is relative to fcc Cu, fcc Al, fcc In and trigonal Te.", "Coordinates of k are in the reciprocal axes of the conventional cell."], "values": {"band_gap_eV": 1.85, "band_gap_with_spin_orbit_eV": 1.7, "gap_type": "direct", "valence_top_at": "Γ", "conduction_bottom_at": "Γ", "gaps_to_the_conduction_edge_at_other_points_eV": {"zone-boundary point k = (0.5, 0.5, 0)": 2.02, "near k = (0.06, 0, 1)": 2.15}, "bowing_at_this_x_eV": 0.55, "end_members_gaps_in_this_structure_eV": {"CuInTe2": 1.02, "CuAlTe2": 2.27}, "mixing_energy_meV_per_atom": 3.0, "interaction_parameter_eV_per_shared_site": 0.065, "formation_energy_eV_per_atom": -0.379, "density_g_per_cm3": 5.51, "volume_Å3_per_atom": 27.7, "volume_above_vegards_law_percent": 0.0, "mean_nearest_neighbour_distances_Å": {"In–Te": 2.79, "Al–Te": 2.64}}, "structure": {"cell": {"a": 6.058, "c": 12.076}, "sites": [["Cu", "4a", 0, 0, 0], [{"In": 0.25, "Al": 0.75}, "4b", 0, 0, 0.5], ["Te", "8d", 0.2345, 0.25, 0.125]], "relaxed_in": "r²SCAN+rVV10", "starting_structure": "one between the relaxed CuInTe2 and CuAlTe2, both begun in the structure of CuInTe2, which is a measured one from the Crystallography Open Database"}, "ground_state": {"method": "r²SCAN+rVV10", "program": "dft", "energy_above_hull_meV_per_atom": 3}, "notes_on_the_results": {"notes": ["The gap with spin–orbit coupling is HSE06's, less the 0.15 eV that the coupling takes from r²SCAN+rVV10's gap in this cell.", "The structure is the supercell's average, in CuInTe2's symmetry, and the atoms lie up to 0.19 Å from its sites. A learned potential took the relaxation's first steps, and DFT finished it."]}, "run_times": {"this_property": ["r²SCAN+rVV10 single point, 4 runs (8 atoms): from 10 s (75 k-points) to 15 s (6×6×6 k-mesh) on 4 vCPUs (AMD EPYC), summing to 52 s.", "r²SCAN+rVV10 relaxation (8 atoms, 75 k-points, 5 steps): 15 s on 4 vCPUs (AMD EPYC).", "r²SCAN+rVV10 single point with band energies, 2 runs (8 atoms, 5×5×5 k-mesh): 13 s (bands at 3 k-points) and 25 s (bands at 61 k-points) on 4 vCPUs (AMD EPYC).", "r²SCAN+rVV10+SOC single point with band energies, 2 runs (8 atoms, 75 k-points): 14 s (bands at 9 k-points) and 21 s (with a search for the band edges over many further k-points) on 16 vCPUs.", "The learned potential PET-MAD, first guess at the structure, which DFT may not use (8 atoms): 12 s on 4 vCPUs (AMD EPYC).", "r²SCAN+rVV10 single point, 5 runs (8 atoms): from 13 s (200 k-points) to 21 s (80 k-points) on 4 vCPUs (Intel Xeon), summing to 87 s.", "r²SCAN+rVV10 relaxation, 2 runs (8 atoms): 12 s (32 k-points, 4 steps) and 14 s (75 k-points, 5 steps) on 4 vCPUs (Intel Xeon).", "r²SCAN+rVV10 relaxation (80 atoms, 2×2×2 k-mesh, 4 steps): 51 s on 16 vCPUs (AMD EPYC).", "r²SCAN+rVV10 single point with band energies, 4 runs (8 atoms): from 8 s (10 k-points, bands at 3 k-points) to 18 s (75 k-points, bands at 49 k-points) on 4 vCPUs (Intel Xeon), summing to 51 s.", "r²SCAN+rVV10 single point with band energies (80 atoms, 1 k-point, bands at 6 k-points): 33 s on 16 vCPUs (AMD EPYC).", "The learned potential PET-MAD, relaxations of the shaken end members, with the choice of their supercell (80 atoms): 48 s on 4 vCPUs (AMD EPYC).", "HSE06 single point with band energies, 4 runs (8 atoms, bands at 3 k-points): from 10 s to 22 s (both of those: 10 k-points) on 16 vCPUs, summing to 69 s.", "icet and the learned potential PET-MAD, search for a special quasirandom structure, and its relaxation to start DFT from (80 atoms): 34 s on 4 vCPUs (AMD EPYC).", "r²SCAN+rVV10+SOC single point with band energies, 2 runs (8 atoms, 10 k-points, bands at 3 k-points): 22 to 25 s each on 4 vCPUs (Intel Xeon).", "r²SCAN+rVV10+SOC single point with band energies (80 atoms, 1 k-point, bands at 1 k-point): 2.1 min on 16 vCPUs (Intel Xeon).", "HSE06 single point with unfolded bands (80 atoms, 1 k-point, bands at 3 k-points): 27 min on 32 vCPUs (Intel Xeon).", "Together these used 16 vCPU-hours.", "Of these, the runs added for a random alloy's supercell (methods run: r²SCAN+rVV10, a learned potential, HSE06, r²SCAN+rVV10+SOC) used 16 vCPU-hours.", "A calculation may also rest on runs that weren't added for it.", "Its runs, timed or not, include those on its pure end members."]}}